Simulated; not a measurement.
{"formula": "Ca3Mg2Sn4", "space_group": "C2/m", "property": "relaxed structure and formation energy", "method": {"name": "r²SCAN", "program": "dft", "known_error": "On alloys and other crystals with few anions or none in our tests, it missed measured formation enthalpies by 0.05 eV per atom and volumes by 1.5% on average. Its competing phases and elements may have used any of our builds. Put on one zero, their energies agreed within 0.13 meV per atom in nine of ten, but about one magnetic run in fifty ended in another state."}, "notes": ["A learned potential took the relaxation's first steps, and DFT finished it. No distortion of lower symmetry was looked for, except any that an order of spins or orbitals brings, so the crystal may be unstable against one.", "The values with spin–orbit coupling rest on a further run, with no atom moved. All the others leave it out.", "The hull is built from a list of measured and predicted phases of these elements, in the same method. Most of those were relaxed by a learned potential and then loosely by DFT, which in a few left the potential's cell as it was.", "The states at the Fermi level are averaged over about 0.1 eV.", "A label such as Ca1 counts that element's sites, in the structure's order.", "The formation energy is relative to fcc Ca, hcp Mg and grey Sn.", "Our list of phases has no other structure of this formula, so none was compared.", "r²SCAN puts grey tin, the reference for Sn, about 0.1 eV per atom too far below white tin, the metal (against the real difference in Mehl et al., arXiv:2010.07168). So a metal's formation energy can be about 0.1 eV too high for each Sn atom, as our fit to measured intermetallics also finds, with a wide scatter. That changes its energy above the hull only where elemental Sn is a competing phase."], "structure": {"cell": {"a": 12.593, "b": 4.616, "c": 9.121, "beta": 107.09}, "sites": [["Ca", "2a", 0, 0, 0], ["Ca", "4i", 0.3896, 0, 0.2991], ["Mg", "4i", 0.3004, 0, 0.6252], ["Sn", "4i", 0.0735, 0, 0.3972], ["Sn", "4i", 0.296, 0, 0.9362]], "relaxed_in": "r²SCAN", "before_relaxation": {"source": "a calculated one from the Alexandria database", "space_group": "C2/m", "cell": {"a": 12.504, "b": 4.656, "c": 9.174, "beta": 106.95}, "sites": [["Ca", "2a", 0, 0, 0], ["Ca", "4i", 0.3869, 0, 0.2981], ["Mg", "4i", 0.2985, 0, 0.6226], ["Sn", "4i", 0.0715, 0, 0.3919], ["Sn", "4i", 0.2956, 0, 0.9338]]}}, "values": {"formation_energy_eV_per_atom": -0.573, "energy_above_hull_meV_per_atom": 43, "cohesive_energy_eV_per_atom": 3.1, "band_gap_eV": 0.0, "states_at_fermi_level_per_eV_per_atom": 0.21, "unenhanced_sommerfeld_coefficient_mJ_per_K2_per_mol_of_atoms": 0.49, "density_g_per_cm3": 4.22, "volume_Å3_per_atom": 28.16, "magnetic_order": "none", "formation_energy_with_spin_orbit_eV_per_atom": -0.574, "band_gap_with_spin_orbit_eV": 0.0, "states_at_fermi_level_with_spin_orbit_per_eV_per_atom": 0.21, "dimensions_of_bonding": 3, "is_polar": false, "nearest_neighbours_Å": {"Mg–Sn": 2.84, "Ca–Sn": 3.17}, "neighbours": {"Ca1": "8 Sn (4 at 3.37, 2 at 3.47 and 2 at 3.94 Å)", "Ca2": "7 Sn (1 at 3.17, 2 at 3.21 and 4 at 3.53 Å), 4 Mg (1 at 3.48, 2 at 3.54 and 1 at 3.76 Å) and 1 Ca at 3.90 Å", "Mg": "4 Sn (2 at 2.84, 1 at 2.85 and 1 at 3.00 Å), 2 Mg at 3.23 Å and 4 Ca (1 at 3.48, 2 at 3.54 and 1 at 3.76 Å)", "Sn1": "3 Mg (2 at 2.84 and 1 at 3.00 Å), 1 Sn at 3.00 Å and 5 Ca (2 at 3.21, 1 at 3.47 and 2 at 3.53 Å)", "Sn2": "1 Mg at 2.85 Å, 2 Sn at 2.97 Å and 6 Ca at 3.17 to 3.94 Å"}, "lowest_mixture_of_other_formulas": [{"formula": "CaMgSn", "space_group": "Pnma", "share_of_atoms": 0.667, "formation_energy_eV_per_atom": -0.65, "structure_is_from": "the Materials Project"}, {"formula": "CaSn2", "space_group": "R-3m", "share_of_atoms": 0.333, "formation_energy_eV_per_atom": -0.548, "structure_is_by_analogy": true}], "energy_above_that_mixture_meV_per_atom": 43}, "notes_on_the_results": {"notes": ["The relaxed crystal is itself among the listed phases, one from Alexandria.", "No moments survive from a start with parallel spins.", "Its electrons could fill whole bands, but these overlap the next by at least 0.97 eV."]}, "run_times": {"relaxation_and_ground_state": ["The learned potential PET-MAD, first guess at the structure, which DFT may not use (9 atoms): 13 s on 4 vCPUs (AMD EPYC).", "r²SCAN single point, 3 runs (9 atoms): from 12 s (120 k-points, light settings) to 21 s (120 k-points, spin-polarised, light settings) on 4 vCPUs (AMD EPYC), summing to 48 s.", "r²SCAN single point (9 atoms, 432 k-points): 15 s on 16 vCPUs (AMD EPYC).", "r²SCAN relaxation, 2 runs (9 atoms, 5 steps): 14 s (180 k-points) and 23 s (432 k-points) on 16 vCPUs (AMD EPYC).", "r²SCAN single point with band energies (9 atoms, 200 k-points, bands at 282 k-points): 17 s on 16 vCPUs (AMD EPYC).", "r²SCAN single point with density of states (9 atoms, 100 k-points, 800-point k-mesh for the density of states): 13 s on 16 vCPUs (AMD EPYC).", "r²SCAN+SOC single point with density of states (9 atoms, 100 k-points, 800-point k-mesh for the density of states): 41 s on 16 vCPUs (AMD EPYC).", "Together these used 37 vCPU-minutes."]}}